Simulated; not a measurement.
{"formula": "Bi2Se2S", "space_group": "R-3m", "property": "large polarons", "method": {"name": "r²SCAN+rVV10, by Fröhlich's model and Feynman's solution of it, from the band masses, the Born charges and the vibrations at Γ, with the response to a field in r²SCAN", "program": "dft", "known_error": "In our tests on six simple semiconductors and halides, the electrons' coupling lay within 20% of the value that follows from measurements in five (listed by Devreese, arXiv:cond-mat/0004497) and was half of it in CuCl (whose measured phonon we took from memory), and holes, edges of d or f bands and compounds of Pb, Bi or Po weren't tested."}, "notes": ["Spin–orbit coupling is left out. Where the edge is made of the p, d or f levels of Bi or Se, it can change a mass severalfold, and the other values change with the mass.", "Masses are in electron masses, at the polar phonons' energy from each band edge, and α is the Fröhlich coupling. The model leaves out short-range forces, which can trap a carrier whatever its α.", "The remaining notes are on the crystal's structure and ground state.", "Without spin–orbit coupling, the gap in r²SCAN+rVV10 of a compound of Pb, Bi or Po can be far wider than the real one, as it is in PbTe and Bi₂Te₃.", "With spin–orbit coupling a gap in r²SCAN+rVV10 is usually too narrow, so it needn't be nearer the real one than the gap without."], "caution": "Some of these results are doubtful; see the notes after them.", "values": {"electron_frohlich_coupling": 0.501, "electron_polaron_binding_meV": 12, "electron_polaron_mass_m_e": 0.18, "hole_frohlich_coupling": 0.657, "hole_polaron_binding_meV": 15, "hole_polaron_mass_m_e": 0.33, "mean_longitudinal_polar_phonon_meV": 23}, "structure": {"cell": {"a": 4.096, "c": 28.965}, "sites": [["Bi", "6c", 0, 0, 0.3962], ["Se", "6c", 0, 0, 0.216], ["S", "3a", 0, 0, 0]], "relaxed_in": "r²SCAN+rVV10", "starting_structure": "a calculated one from the Alexandria database"}, "ground_state": {"method": "r²SCAN+rVV10", "program": "dft", "energy_above_hull_meV_per_atom": 0, "magnetic_order": "none"}, "notes_on_the_results": {"notes": ["ε∞ is 14.24 and ε₀ is 55.3, and 1/ε∞ − 1/ε₀, as a mean over directions, is 0.0495. The longitudinal polar modes that screen most lie between 17 and 30 meV.", "Electrons, at Γ: the conductivity mass is 0.16, and α uses ⟨√m⟩² = 0.17. Summed over the polar modes, α is 0.50, and with a mean phonon of 23 meV the length √(ħ/2mω) is 31.2 Å. The polaron is bound by 11.5 meV, and its mass is 0.18. By direction and band, the masses run from about 0.12 to 0.40 or more, so one mass stands for them only roughly.", "Holes, at Γ: the conductivity mass is 0.29, and α uses ⟨√m⟩² = 0.29. Summed over the polar modes, α is 0.66, and with a mean phonon of 23 meV the length √(ħ/2mω) is 23.7 Å. The polaron is bound by 15.2 meV, and its mass is 0.33.", "With so narrow a calculated gap, ε∞ and a light band's mass can be far off, and the polarons' values with them.", "Spin–orbit coupling closes the gap in r²SCAN+rVV10, so these values, which leave it out, may be far off.", "The remaining notes are on the crystal's structure and ground state.", "Learned potentials relaxed some other structures of this formula and put them higher, and DFT didn't calculate them, so one may still be lower."]}, "run_times": {"this_property": ["r²SCAN+rVV10 finite-difference Γ-point phonons with their ground state (5 atoms, 338 k-points): 47 s on 16 vCPUs (AMD EPYC).", "r²SCAN DFPT permittivity and Born charges with their ground state (5 atoms, 338 k-points, 3,136-point k-mesh for the field's response in a reduced basis): 20 min on 16 vCPUs (AMD EPYC).", "r²SCAN+rVV10 single point with band energies (5 atoms, 200 k-points, bands at 56 k-points): 16 s on 4 vCPUs (Intel Xeon).", "Together these used 5.6 vCPU-hours."]}}